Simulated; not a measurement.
{"formula": "Cs2LiVS4", "space_group": "Fddd", "property": "spin–orbit splittings at the band edges", "method": {"name": "r²SCAN with spin–orbit coupling", "program": "dft", "known_error": "In our tests on 11 semiconductors with no atom heavier than tellurium, r²SCAN's split-off energies were typically 5% under the measured ones (in Carrier and Wei, arXiv:cond-mat/0403409), while its gaps are usually too narrow, and its spin splittings have had only one test against measurement (Sakano et al., arXiv:1205.3005)."}, "notes": ["The bands, and so the gap, were made self-consistent with spin–orbit coupling, with no atom moved.", "The crystal has an inversion, which with time reversal keeps every level twofold, so no band's spins are split.", "The remaining notes are on the crystal's structure and ground state.", "A crystal with this formula and space group has been made, but this one began from another, predicted structure, and needn't have the same arrangement of atoms.", "The gap in r²SCAN+rVV10 is typically 20 to 30% too narrow, by our tests."], "values": {"r²SCAN_gap_without_the_coupling_eV": 1.78, "r²SCAN_gap_with_the_coupling_eV": 1.78, "valence_top_at": "Γ", "conduction_bottom_at": "Γ", "valence_spin_splitting_meV": 0, "valence_spin_splitting_coefficient_α_eV_Å": 0, "conduction_spin_splitting_meV": 0, "conduction_spin_splitting_coefficient_α_eV_Å": 0}, "structure": {"origin_choice": 2, "cell": {"a": 5.76, "b": 13.563, "c": 24.167}, "sites": [["Cs", "16g", 0.125, 0.125, 0.3005], ["Li", "8a", 0.125, 0.125, 0.125], ["V", "8b", 0.125, 0.125, 0.625], ["S", "32h", 0.0949, 0.2836, 0.8247]], "relaxed_in": "r²SCAN+rVV10", "starting_structure": "a calculated one from the Alexandria database"}, "ground_state": {"method": "r²SCAN+rVV10", "program": "dft", "energy_above_hull_meV_per_atom": 19, "magnetic_order": "none"}, "notes_on_the_results": {"notes": ["Without the coupling, neither edge is a threefold level that lies clear of the other bands, so no split-off energy is given.", "The remaining notes are on the crystal's structure and ground state.", "The crystal lies 19 meV per atom above another structure of this formula, a measured one (COD 1535637) in space group Fddd too but with its atoms arranged differently."]}, "run_times": {"this_property": ["r²SCAN single point, 2 runs (16 atoms): 14 s (20 k-points) and 36 s (80 k-points) on 4 vCPUs (Intel Xeon).", "r²SCAN single point with band energies (16 atoms, 20 k-points, bands at 63 k-points): 27 s on 16 vCPUs (Intel Xeon).", "r²SCAN single point with band energies (16 atoms, 20 k-points, bands at 13 k-points): 23 s on 4 vCPUs (Intel Xeon).", "r²SCAN+SOC single point with band energies (16 atoms, 20 k-points, with a search for the band edges over many further k-points): 32 s on 16 vCPUs (Intel Xeon).", "Together these used 21 vCPU-minutes."]}}